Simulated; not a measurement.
{"formula": "Ca2MnCu3As4", "space_group": "P-4m2", "property": "plasma frequency and Fermi velocity", "method": {"name": "r²SCAN", "program": "The DFT code and BoltzTraP2 26.3.1", "known_error": "In our tests on 28 metals, its plasma frequencies missed the measured ones by 13% in the median and were mostly too high, most of all in the magnets Fe and FeSn, at 1.7 and 2.6 times the measured."}, "notes": ["BoltzTraP2 interpolated the bands from 2669 irreducible k-points. The sums over the Fermi surface are at 300 K, without spin–orbit coupling. The plasma frequency is Drude's, unscreened. All electrons are taken to have one mean free path λ, which isn't calculated. Correlations that make electrons heavier are left out.", "These are the figures of the magnetic order that is given, and can change much with that order.", "The remaining notes are on the crystal's structure and ground state.", "r²SCAN can give a metal moments that are too large, or that the real one lacks, and can choose the wrong order."], "structure": {"cell": {"a": 4.223, "c": 10.173}, "sites": [["Ca", "2g", 0, 0.5, 0.2604], ["Mn", "1a", 0, 0, 0], ["Cu", "1b", 0.5, 0.5, 0], ["Cu", "2g", 0, 0.5, 0.6266], ["As", "1c", 0.5, 0.5, 0.5], ["As", "1d", 0, 0, 0.5], ["As", "2g", 0, 0.5, 0.8606]], "relaxed_in": "r²SCAN", "starting_structure": "a calculated one from the Alexandria database"}, "values": {"plasma_frequency_eV": 4.52, "rms_fermi_velocity_1e5_m_per_s": 10.5, "resistivity_times_mean_free_path_1e-16_ohm_m2": 27.8, "lowest_plasma_frequency_eV": 0.33, "highest_plasma_frequency_eV": 5.53, "resistivity_times_mean_free_path_along_best_axis_1e-16_ohm_m2": 18.6, "resistivity_times_mean_free_path_along_worst_axis_1e-16_ohm_m2": null}, "ground_state": {"method": "r²SCAN", "program": "dft", "energy_above_hull_meV_per_atom": 29, "magnetic_order": "antiferromagnetic"}, "notes_on_the_results": {"notes": ["The plasma frequency is 5.53 eV in the ab plane and 0.33 along c, with a root mean square of 4.52. On their own k-mesh, these sums have 0.13 states per eV and atom at the Fermi level.", "The resistivity times λ is 18.6 × 10⁻¹⁶ Ω m² in the ab plane and 3200 along c, with a harmonic mean of 27.8. A product of over 999 isn't given as a value, since it is only rough, and the k-mesh's noise can make it far too low."]}, "run_times": {"this_property": ["r²SCAN single point with band energies, 19 runs (20 atoms, 243 k-points, spin-polarised): from 49 s (bands at 30 k-points) to 6.0 min (bands at 382 k-points) on 16 vCPUs (AMD EPYC), summing to 70 min.", "BoltzTraP2, band interpolation and Boltzmann transport, 6 runs (20 atoms, 10 bands): from 7 s (30 irreducible k-points) to 76 s (2,669 irreducible k-points) on 4 vCPUs (AMD EPYC), summing to 2.2 min.", "Together these used 19 vCPU-hours."]}}